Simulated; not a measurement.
{"formula": "Fe3Al5O12", "space_group": "C2/m", "property": "Bader charges", "method": {"name": "r²SCAN+U (U = 2.5 eV on Fe), with Bader's analysis of the density", "program": "our DFT code", "known_error": "In our tests on over 100 crystals, our DFT code's and VASP's mean charges of an element differed by 0.01 e in the median, and by about 0.3 e at most, in perchlorates, where our DFT code's match a calculation with all the electrons."}, "notes": ["Sites are numbered by element in the order of the structure's list, and are given only where an element's atoms differ by 0.05 e or more.", "A Bader charge is not an oxidation state: in a salt it's usually smaller, and in an alloy it also counts how the atoms share the space.", "Our own script averages the atoms' charges, and gives any maximum of the density on a bond between two like atoms of a non-metal or metalloid to those atoms.", "The remaining notes are on the crystal's structure and ground state.", "In our tests on oxides, the gap in r²SCAN with a U missed measured ones by 0.5 eV on average, and was about as often too wide as too narrow.", "r²SCAN+U can choose the wrong magnetic order, or give one to a crystal that really has none."], "structure": {"cell": {"a": 9.913, "b": 5.716, "c": 13.953, "beta": 90.22}, "sites": [["Fe", "4i", 0.0046, 0, 0.1208], ["Fe", "4i", 0.3294, 0, 0.2063], ["Fe", "4i", 0.3338, 0, 0.4537], ["Al", "4e", 0.25, 0.25, 0], ["Al", "4i", 0.1649, 0, 0.6643], ["Al", "4i", 0.3403, 0, 0.8385], ["Al", "8j", 0.0818, 0.2465, 0.336], ["O", "4i", 0.0005, 0, 0.7401], ["O", "4i", 0.1617, 0, 0.4002], ["O", "4i", 0.1817, 0, 0.9209], ["O", "4i", 0.322, 0, 0.0756], ["O", "4i", 0.3342, 0, 0.595], ["O", "4i", 0.4834, 0, 0.7488], ["O", "8j", 0.0806, 0.2422, 0.5998], ["O", "8j", 0.1026, 0.259, 0.0848], ["O", "8j", 0.2402, 0.2803, 0.2529]], "relaxed_in": "r²SCAN+U (U = 2.5 eV on Fe)", "starting_structure": "a calculated one from the Alexandria database"}, "values": {"mean_charges_e": {"Fe": 1.85, "Al": 2.59, "O": -1.54}, "charges_of_unlike_sites_e": {"O1": -1.6, "O2": -1.51, "O3": -1.6, "O4": -1.42, "O5": -1.62, "O6": -1.6, "O7": -1.5, "O8": -1.48, "O9": -1.59}, "mean_basin_volumes_Å3": {"Fe": 9.3, "Al": 3.2, "O": 12.8}}, "ground_state": {"method": "r²SCAN+U", "program": "our DFT code", "energy_above_hull_meV_per_atom": 62, "magnetic_order": "antiferromagnetic"}, "run_times": {"this_property": ["Our DFT code, r²SCAN+U single point with Bader charges (80 atoms, 60 k-points, spin-polarised): 3.9 min on 16 vCPUs (AMD EPYC)."]}}